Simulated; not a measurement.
{"formula": "Sn3As2Te6", "space_group": "P-3", "property": "orbital make-up of the electronic states", "method": {"name": "r²SCAN+rVV10, with Löwdin's projections of the states", "program": "our DFT code", "known_error": "In our tests on 61 crystals, our DFT code and VASP agreed within 0.05 eV on a centre and 1 point on a share nine times in ten, but another choice of orbitals often changes a share by 10 to 60% of itself, and typically moves a centre by 0.1 eV, or by 0.3 for an early metal's d and 0.7 for a metal's p."}, "notes": ["Our DFT code projects the states on free atoms' orbitals, made orthogonal by Löwdin's method, and our own script averages over energy, so counts and shares are approximate.", "A shell's centre is the mean energy of the middle 80% of its filled states, over all its element's atoms, and its marks are the means around their 10% and 90% points. Its count includes its share of the bonds, so a formally empty shell has one too.", "Energies are from the Fermi level, and states are counted down to −17 eV. A shell may have gaps between its marks, so its centre is a mean and needn't be a level. Weight in a distant band can pull a mark far out, and the centre too.", "Densities of states are of both spins, and are converged to about 5%, except beside narrow peaks and in dips. Those at the Fermi level are averaged over about 0.1 eV, so beside a steep edge they take in its tail.", "The rest of the states lies in shells that aren't named, such as most elements' outer s, or in no orbital, as between the atoms.", "These states are calculated without spin–orbit coupling, which would split Sn 5p and Te 5p."], "values": {"filled_shells": {"Sn 5s": {"electrons_per_atom": 1.9, "centre_eV": -6.75, "lower_mark_eV": -9.9, "upper_mark_eV": -1.4}, "Sn 5p": {"electrons_per_atom": 1.9, "centre_eV": -4.55, "lower_mark_eV": null, "upper_mark_eV": -2.1}, "As 4s": {"electrons_per_atom": 1.8, "centre_eV": -11.9, "lower_mark_eV": -14.3, "upper_mark_eV": -5.9}, "As 4p": {"electrons_per_atom": 3.1, "centre_eV": -4.68, "lower_mark_eV": -9.8, "upper_mark_eV": -2.4}, "Te 5s": {"electrons_per_atom": 1.8, "centre_eV": -11.79, "lower_mark_eV": -13.8, "upper_mark_eV": -7.7}, "Te 5p": {"electrons_per_atom": 4.2, "centre_eV": -3.3, "lower_mark_eV": -6.6, "upper_mark_eV": -1.3}}, "states_at_the_fermi_level_per_eV_per_atom": 0.071, "mean_states_per_eV_per_atom_in_ranges_from_the_fermi_level": {"−1.5 to 0 eV": 0.27, "−0.3 to 0 eV": 0.021, "0 to 0.3 eV": 0.4, "0 to 1.5 eV": 0.67}, "shares_at_the_fermi_level_percent": {"Te 5p": 32, "Sn 5p": 27, "As 4p": 24, "Te 5s": 6, "As 4s": 4, "Sn 5s": 3, "the rest": 4}, "states_at_the_fermi_level_per_eV_per_atom_of_its_element": {"Sn 5s": 0.009, "Sn 5p": 0.07, "As 4s": 0.015, "As 4p": 0.093, "Te 5s": 0.008, "Te 5p": 0.042}}, "structure": {"cell": {"a": 7.722, "c": 7.027}, "sites": [["Sn", "1a", 0, 0, 0], ["Sn", "2d", "1/3", "2/3", 0.4104], ["As", "2d", "1/3", "2/3", 0.9313], ["Te", "6g", 0.0688, 0.3519, 0.7325]], "relaxed_in": "r²SCAN+rVV10", "starting_structure": "a calculated one from the Alexandria database"}, "ground_state": {"method": "r²SCAN+rVV10", "program": "our DFT code", "energy_above_hull_meV_per_atom": 105, "magnetic_order": "none"}, "notes_on_the_results": {"notes": ["Part of Sn 5p lies far down, among the s bands, which pull its lower mark down to −11.5 eV, so that isn't given as a value.", "Within 1.5 eV of the Fermi level the density of states, per eV and atom and averaged over about 0.1 eV, is highest (0.83) at the upper end of that range. Within 1.5 eV of the Fermi level it is lowest (0.018) at −0.20 eV.", "The remaining notes are on the crystal's structure and ground state.", "Another structure of this formula, one built by analogy with a form of Ge₃As₂Te₆, in space group R-3m, lies 71 meV per atom below the crystal."]}, "run_times": {"this_property": ["Our DFT code, r²SCAN+rVV10 single point with density of states (11 atoms, 180 k-points, 10×10×10 k-mesh for the density of states): 39 s on 16 vCPUs (AMD EPYC)."]}}